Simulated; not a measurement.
{"formula": "C14H18O12S2Zn", "space_group": "P-1", "property": "surface energy and band edges", "of": {"face": "(0 2 1)", "termination": "O, with 3 H at 0.13 Å beneath it as cut"}, "method": {"name": "r²SCAN+rVV10 on a slab, with HSE06 for the band edges that are marked so", "program": "dft", "known_error": "In our tests on ten faces, ionisation energies were on average 0.4 eV off in HSE06 and 0.8 in r²SCAN, and up to 1.1 and 1.7 too low (MgO), and seven faces' affinities 0.3 and 0.4 eV off on average, and up to 0.9 and 1.2; the surface energy is untested."}, "notes": ["The band edges are the crystal's own, and leave out the face's states in the gap.", "Layers, chains or molecules can stay where the learned potential left them, with forces under the limit, so the outer atoms' moves are unsure.", "The slab is bare and stoichiometric. A learned potential (PET-OMat) chose its cut and starting positions, from which r²SCAN+rVV10 relaxed it, with its middle held. A reconstruction may have been missed.", "The remaining notes are on the crystal's structure and ground state.", "The gap in r²SCAN+rVV10 is typically 20 to 30% too narrow, by our tests."], "values": {"surface_energy_J_per_m2": 0.2, "ionisation_energy_eV": 6.23, "electron_affinity_eV": 3.56, "ionisation_energy_hse06_eV": 6.92, "electron_affinity_hse06_eV": 3.22, "gap_at_face_eV": 2.45, "filled_surface_states_above_valence_top_eV": 0.23, "tensile_surface_stress_averaged_over_directions_N_per_m": 0.6, "outer_atoms_move_out_from_slab_middle_A": {"O": -0.39}}, "structure": {"cell": {"a": 5.356, "b": 6.85, "c": 11.995, "alpha": 90.8, "beta": 95.89, "gamma": 101.68}, "sites": [["Zn", "1a", 0, 0, 0], ["H", "2i", 0.0357, 0.6597, 0.9028], ["H", "2i", 0.0954, 0.0227, 0.676], ["H", "2i", 0.0988, 0.6086, 0.4556], ["H", "2i", 0.1062, 0.7087, 0.2578], ["H", "2i", 0.1036, 0.133, 0.478], ["H", "2i", 0.1682, 0.2636, 0.18], ["H", "2i", 0.3015, 0.3962, 0.8868], ["H", "2i", 0.3098, 0.5836, 0.7393], ["H", "2i", 0.4776, 0.6091, 0.9079], ["C", "2i", 0.2705, 0.1048, 0.6466], ["C", "2i", 0.2751, 0.689, 0.4275], ["C", "2i", 0.2779, 0.7441, 0.3166], ["C", "2i", 0.2745, 0.1629, 0.5368], ["C", "2i", 0.4925, 0.3025, 0.3772], ["C", "2i", 0.4984, 0.7386, 0.5017], ["C", "2i", 0.4958, 0.1514, 0.7191], ["O", "2i", 0.1035, 0.2669, 0.1004], ["O", "2i", 0.2495, 0.8496, 0.0862], ["O", "2i", 0.2882, 0.6069, 0.6561], ["O", "2i", 0.2837, 0.1481, 0.9024], ["O", "2i", 0.2936, 0.2506, 0.314], ["O", "2i", 0.3125, 0.5397, 0.8717], ["S", "2i", 0.4889, 0.0512, 0.8567]], "relaxed_in": "r²SCAN+rVV10", "starting_structure": "a measured one from the Crystallography Open Database", "slab": {"atoms": 282, "thickness_A": 19.2, "surface_cell": {"a": 5.36, "b": 25.04, "gamma": 87.5}}}, "ground_state": {"method": "r²SCAN+rVV10", "program": "dft", "energy_above_hull_meV_per_atom": 162, "magnetic_order": "none"}, "notes_on_the_results": {"notes": ["The cut breaks 1.5 Zn–O (2.12 Å) bonds per nm², besides 1.5 H···O (1.70 Å) hydrogen bonds, for the two new faces together.", "Another cut of this face gives 0.23 J/m².", "The remaining notes are on the crystal's structure and ground state.", "Its volume ends 5% smaller than in the measured structure from which it began. The calculation leaves out thermal and zero-point expansion."]}, "run_times": {"this_property": ["The learned potential PET-OMat, first guess at the structure, which DFT may not use (47 atoms): 25 s on 4 vCPUs (Intel Xeon).", "The learned potential PET-OMat, screening and relaxations of candidate slabs, 5 runs: from 13 s (at most 128 atoms) to 20 min (at most 200 atoms, 9 faces) on 16 vCPUs, summing to 53 min.", "r²SCAN+rVV10 relaxation in a fixed cell, 8 runs (cell with vacuum): from 25 s (94 atoms, 6 k-points, 8 steps) to 3.0 min (141 atoms, 6 k-points, 12 steps) on 16 vCPUs, summing to 15 min.", "r²SCAN+rVV10 single point, 15 runs: from 8 s (47 atoms, 30 k-points) to 95 s (282 atoms, 4 k-points, cell with vacuum) on 16 vCPUs, summing to 8.4 min.", "r²SCAN+rVV10 single point with band energies, 6 runs: from 7 s (47 atoms, 18 k-points, bands at 1 k-point) to 6.8 min (282 atoms, 4 k-points, bands at 14 k-points, cell with vacuum) on 16 vCPUs, summing to 12 min.", "HSE06 single point with band energies (47 atoms, 30 k-points, bands at 3 k-points): 24 s on 32 vCPUs (Intel Xeon).", "HSE06 single point, 4 runs (cell with vacuum): from 45 s (141 atoms, 2 k-points) to 4.8 min (188 atoms, 3 k-points) on 16 vCPUs, summing to 12 min.", "Together these used 27 vCPU-hours.", "These runs were for 4 cuts of its faces together."]}}